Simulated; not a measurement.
{"fragment": "Mo(OH)", "formula": "MoHO", "face": "Mo(321)", "about": "Part of a network of reactions for the thermal atomic layer deposition of Mo on itself. The slab was cut from the crystal at rev-vdW-DF2's lattice (a = 3.149 Å), and is 8.2 Å thick, with its lowest 45% of atoms held. It has narrow (110) terraces, between close-packed steps. In rev-vdW-DF2's tests of this slab with Cl, CO and an adatom, a finer k-mesh than the energies' moved an energy of adsorption by up to 0.02 eV (0.9%), a wider cell (where the site was the same) by 0.010 eV (0.5%), and more held layers by 0.007 eV (0.4%), where the percentages are of those energies' mean size.", "method": "Plane-wave PAW DFT. rev-vdW-DF2 made the structures and vibrations, from starts that learned potentials proposed, and r²SCAN+rVV10, optB88-vdW and RPBE are single points on those structures. optB88-vdW is close kin to rev-vdW-DF2, so their agreement shows little, and RPBE has no dispersion, so it binds large fragments too weakly. A star marks what is adsorbed. Each fragment is alone in its cell on a clean face, where a film that grows is crowded and rough. Energies are electronic, with no zero-point energy unless they say so. The slab is Mo66, with its lowest 30 atoms held, in a cell of 1.11 nm² by 25 Å, with a dipole correction. Its k-mesh is 2×2 shifted for structures and 3×3 for energies, which are extrapolated from a Gaussian smearing of 0.2 eV. Each energy had a search for lower electronic states. rev-vdW-DF2's also tested for a magnet, and the other methods have spin only where it found one. Free molecules and solids were relaxed in rev-vdW-DF2 too, in cells and meshes of their own, and each method has one cutoff for them and the slab. Atoms count as bonded within 1.22 times the sum of their covalent radii plus 0.1 Å, and hollows of different stacking aren't told apart. Wavenumbers are with the slab held still, so by the reduced mass the stretch of a bond to one of its atoms is too low, by up to about half where that atom is much the lighter.", "search": "The learned potential PET-MAD relaxed 40 starts, which were made by docking it at random sites. It then tried 16 changes to the lowest. Another learned potential relaxed 96 more starts. DFT relaxed 5 of the proposed structures.", "known_errors": ["Against 9 binding energies of H, O and small molecules on Ru, Rh and Ir, derived from measurements, the mean absolute error was 0.33 eV (29% of the mean size) in rev-vdW-DF2, 0.49 (43%) in r²SCAN+rVV10, 0.33 (29%) in optB88-vdW and 0.29 (25%) in RPBE. In rev-vdW-DF2, all of them were too strong. RPBE's error is mostly that of NH₃ and two alkanes, which it binds too weakly or not at all. In rev-vdW-DF2, 7 differences between them of over 0.2 eV (0.61 on average) were 25% off, and 100% had the right sign. So rev-vdW-DF2 missed our pass mark (0.2 eV and 25%, with differences under 50% off and 85% right in sign). Trends between faces are barely tested. No measured case had a halogen, a precursor or a large ligand, or was on Mo or a compound.", "In all 26 whole reactions that were checked against tabulated enthalpies (of metal halides, carbonyls and RuO₄), all four methods put the way from the gaseous precursor to the film too far uphill, by a mean 1.6 to 1.9 eV a molecule (47% to 57% of the mean size). Their spread doesn't show this error, and how it's shared among the steps is unknown.", "A random 75 early fragments were searched again, about three times as hard and from another seed. In rev-vdW-DF2 that found a state over 0.1 eV lower (3% of a mean formation energy) in 6 of them, by at most 0.8 eV. The larger ones among them had had about 50 to 65 starts on PET-MAD, where later ones have 112."], "first_starts_that_became_something_else_on_PET-MAD": {"Mo* + OH*": 1}, "formation_energy_eV": {"reaction": "Mo(solid) + H2O(g) → Mo(OH)* + 0.5 H2(g)", "rev-vdW-DF2": -1.07, "r²SCAN+rVV10": -1.21, "optB88-vdW": -1.14, "RPBE": -0.64, "range": "0.57 eV, 56% of their mean size (0.14 eV without RPBE)", "signs": "agree"}, "in_rev-vdW-DF2": {"bonded": "Mo to 6 Mo; O to 2 Mo", "bonds_to_the_slab_Å": {"Mo1–Mo(s)": [2.37, 2.58, 2.77, 2.84, 2.96, 3.06], "O2–Mo(s)": [2.18, 2.23]}, "own_bonds_Å": {"Mo1–O2": 2.26, "O2–H3": 0.97}, "bader_charge_e": -0.54, "bader_charges_e": {"Mo1": 0.12, "O2": -1.23, "H3": 0.57}, "work_function_eV": {"clean": 4.45, "with_it": 4.0}, "d_band_centre_of_the_bonded_atoms_when_clean_eV": -0.2, "largest_move_of_a_slab_atom_Å": 0.11, "wavenumbers_cm-1": "95 113 209 230 242 405 561 596 3605", "poses_and_their_eV_above_it_on_the_structures_mesh": [["Mo to 6 Mo; O to 2 Mo", 0.0], ["Mo to 6 Mo; O to 1 Mo", 0.1], ["Mo to 6 Mo; O to 1 Mo", 0.18], ["Mo to 6 Mo", 0.27]], "structure_Å": "Mo1 0.00 0.00 0.67; O2 -1.53 -1.31 1.70; H3 -1.76 -1.63 2.59; Mo(s) -0.89 0.11 -1.53; Mo(s) 1.15 -1.77 -1.40; Mo(s) 2.09 0.65 -0.68; Mo(s) 0.09 2.50 -0.67; Mo(s) -2.93 -0.65 0.09; Mo(s) -0.84 -2.57 0.07"}, "doubts": ["Some of these results are doubtful; see the notes after them."], "notes_on_the_results": {"doubts": ["In DFT 1 of its 5 starts didn't stay whole, and the lowest of those became Mo* + OH*, so this minimum may be a high and short-lived one, whose energy is no guide to how strongly the face binds it."]}, "run_times": ["a search for a fragment's poses with the learned potential PET-MAD (69 atoms): 285 s on 16 vCPUs (AMD EPYC).", "relaxations with a learned potential, and not DFT (69 atoms): 21 s on one shared H100.", "rev-vdW-DF2 relaxation of a slab, 6 runs (66 to 69 atoms): 29 to 424 s each on 16 vCPUs (AMD EPYC).", "rev-vdW-DF2 single point on a slab, with a search for lower electronic states, 3 runs (66 to 69 atoms): 16 to 376 s each on 16 vCPUs (AMD EPYC).", "r²SCAN+rVV10 single point on a slab, with a search for lower electronic states, 2 runs (66 to 69 atoms): 117 to 248 s each on 16 vCPUs (AMD EPYC).", "optB88-vdW single point on a slab, with a search for lower electronic states, 2 runs (66 to 69 atoms): 36 to 65 s each on 16 vCPUs (AMD EPYC).", "RPBE single point on a slab, with a search for lower electronic states, 2 runs (66 to 69 atoms): 34 to 65 s each on 16 vCPUs (AMD EPYC).", "rev-vdW-DF2 force constants of an adsorbate by finite differences in the DFT code (69 atoms): 360 s on 16 vCPUs (AMD EPYC)."]}